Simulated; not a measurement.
{"formula": "Ti2(PO4)2(SO4)", "space_group": "Cc", "property": "elastic stiffness", "method": {"name": "r²SCAN, from the stresses under small strains with the atoms relaxed, at 0 K", "program": "dft", "known_error": "In our tests of r²SCAN on semiconductors and insulators without moments, the bulk modulus was typically 6% from the measured one (167 crystals), and the shear modulus 4%, mostly too high (57)."}, "notes": ["The remaining notes are on the crystal's structure and ground state.", "In a wide-gap oxide of Ti, V, Nb, Ta, Mo or W, the gap in r²SCAN is typically 0 to 15% below the measured edge of absorption, by our tests."], "caution": "Some of these results are doubtful; see the notes after them.", "values": {"bulk_modulus_GPa": null, "shear_modulus_GPa": null, "young_modulus_GPa": null, "poisson_ratio": null, "elastically_stable": null, "elastic_constants_GPa": null, "density_g_per_cm3": 2.77}, "structure": {"cell": {"a": 14.789, "b": 8.528, "c": 8.81, "beta": 124.61}, "sites": [["Ti", "4a", 0, 0.2379, 0], ["Ti", "4a", 0.2217, 0.2526, 0.6522], ["P", "4a", 0.1106, 0.0309, 0.8253], ["P", "4a", 0.2507, 0.3929, 0.3306], ["S", "4a", 0.4645, 0.1032, 0.8201], ["O", "4a", 0.0404, 0.1354, 0.8626], ["O", "4a", 0.0285, 0.0678, 0.1553], ["O", "4a", 0.065, 0.3267, 0.4776], ["O", "4a", 0.1443, 0.3214, 0.169], ["O", "4a", 0.1859, 0.0738, 0.4898], ["O", "4a", 0.1778, 0.1346, 0.7841], ["O", "4a", 0.2603, 0.3678, 0.5113], ["O", "4a", 0.2504, 0.4298, 0.8008], ["O", "4a", 0.3486, 0.3174, 0.3429], ["O", "4a", 0.3726, 0.1761, 0.8177], ["O", "4a", 0.4625, 0.0664, 0.3444], ["O", "4a", 0.4525, 0.1305, 0.646]], "relaxed_in": "r²SCAN", "starting_structure": "a calculated one from the Materials Project"}, "ground_state": {"method": "r²SCAN", "program": "dft", "energy_above_hull_meV_per_atom": 0, "magnetic_order": "none"}, "notes_on_the_results": {"notes": ["A strain of about 1% moves atoms by up to 0.26 Å, too far for the stresses to be taken as linear in it, so there are no reliable elastic constants. The crystal is very soft along that motion, or unstable. Atoms of the site O12, counting that element's sites in the structure's order, move furthest, one of them roughly along [101], under the strain ε₅ = +1.5%, ε₆ = −1.5% (x along a and y in the plane of a and b).", "A linear fit to the stresses all the same gives, in GPa, C₁₁ = 147, C₁₂ = 38.3, C₁₃ = 51.1, C₂₂ = 133, C₂₃ = 55.7, C₃₃ = 64.0, C₄₄ = 51.1, C₅₅ = 45.0, C₆₆ = 54.2, C₁₅ = −4.8, C₂₅ = −9.0, C₃₅ = −12.8, C₄₆ = −10.1 (atoms relaxed under strains of about 1%, x along a and y in the plane of a and b). Hill's mean of those gives a bulk modulus of 64.6 GPa and a shear modulus of 37.2 GPa. These numbers may be far off, and don't count as results."]}, "run_times": {"this_property": ["r²SCAN relaxation in a fixed cell for the elastic constants, 8 runs (34 atoms, 48 k-points): from 44 s (6 steps) to 2.9 min (16 steps) on 16 vCPUs (AMD EPYC), summing to 12 min."]}}